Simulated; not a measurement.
{"formula": "GdPdBi", "space_group": "F-43m", "property": "magnetic ordering temperature, exchange couplings and magnons", "method": {"name": "r²SCAN+rVV10 fit to collinear orders' energies, with a classical Monte Carlo", "program": "The DFT code and UppASD 6.0.2", "known_error": "Our tests had too few crystals with such spins to give its error."}, "notes": ["The couplings are from the energies of collinear orders, with the relaxed crystal held. 12 runs were made, in cells of up to 12 atoms. The k-meshes have 72 to 108 points.", "The magnons are from linear spin-wave theory without anisotropy.", "The Curie–Weiss temperature is much rougher than an ordering temperature, and can have the wrong sign where couplings compete.", "A coupling's neighbours are the number of such pairs that an atom of its first site has, on average.", "With the same couplings, quantum spins S would have mean-field and Curie–Weiss temperatures (S + 1)/S times as large as these classical ones.", "The model leaves out the spins' dipolar energy, which matters where they order at a few kelvin.", "The values leave out spin–orbit coupling.", "The remaining notes are on the crystal's structure and ground state.", "The ground state's two gaps alone don't show whether spin–orbit coupling has inverted the bands.", "Without spin–orbit coupling, the gap in r²SCAN+rVV10 of a compound of Pb, Bi or Po can be far wider than the real one, as it is in PbTe and Bi₂Te₃.", "With spin–orbit coupling a gap in r²SCAN+rVV10 is usually too narrow, unless the bands are inverted, so it needn't be nearer the real one than the gap without.", "r²SCAN+rVV10 can choose the wrong magnetic order, or give one to a crystal that really has none."], "caution": "Some of these results are doubtful; see the notes after them.", "values": {"neel_temperature_K": 16, "mean_field_temperature_K": 22, "curie_weiss_temperature_K": -44, "model_keeps_the_order": true, "magnon_bandwidth_meV": 2.0, "fastest_magnon_speed_km_per_s": 1.2, "mean_spins_with_what_they_induce_μB": {"Gd": 7.0}, "chief_couplings": [{"pair": "Gd–Gd", "distance_Å": 4.73, "neighbours": 12, "spins": "half opposed", "J_meV": -0.21}, {"pair": "Gd–Gd", "distance_Å": 6.69, "neighbours": 6, "spins": "opposed", "J_meV": -0.96}, {"pair": "Gd–Gd", "distance_Å": 8.2, "neighbours": 24, "spins": "half opposed", "J_meV": -0.13}]}, "measured": ["The measured magnetic order is antiferromagnetic, down to 1.7 K, by magnetic susceptibility, on a polycrystal (Gofryk et al., arXiv:1106.3763, 2011).", "The measured Néel temperature is 13.2 K, from the heat capacity and magnetisation, on a single crystal (Nakajima et al., arXiv:1501.04096, 2015).", "The measured Weiss temperature is −49.6 K, from the magnetic susceptibility, on a single crystal (Nakajima et al., arXiv:1501.04096, 2015).", "A real order can be non-collinear, or repeat over a longer distance than any of the few arrangements that are calculated.", "A measured Weiss temperature is the intercept of a fit, and depends on the range that is fitted and on the crystal field as well as on the exchange.", "Measured: Curie-Weiss temperature -49.6 K (from the magnetic susceptibility, on a single crystal)."], "structure": {"cell": {"a": 6.694}, "sites": [["Gd", "4a", 0, 0, 0], ["Pd", "4c", 0.25, 0.25, 0.25], ["Bi", "4b", 0.5, 0.5, 0.5]], "relaxed_in": "r²SCAN+rVV10", "starting_structure": "a calculated one from the Materials Project"}, "ground_state": {"method": "r²SCAN+rVV10", "program": "dft", "energy_above_hull_meV_per_atom": 0, "magnetic_order": "antiferromagnetic"}, "notes_on_the_results": {"notes": ["They are fitted to E = −Σ J e·e over pairs of unit vectors, so a positive J favours parallel spins. There are 3 couplings, out to 8.2 Å, which take in those of longer bonds. The fit misses the energies by 0.18 meV per spin, where those energies span 8.6 meV per spin. So large a misfit could hide weak couplings that matter, so the results are rough.", "All of one atom's couplings add up to: Gd +5.79 meV. In such a sum each counts as positive where it favours this order. In the model, parallel spins lie 8.6 meV per spin above this order, with the structure held.", "In the model this order is stable against every small turn, so no spiral, canting or other order lies lower.", "Couplings that oppose this order cancel 33% of those that favour it. The Monte Carlo's figure is sensitive to errors in that share."]}, "run_times": {"this_property": ["r²SCAN+rVV10 single point, 12 runs (spin-polarised): from 8 s (6 atoms, 108 k-points) to 56 s (12 atoms, 72 k-points) on 4 vCPUs (AMD EPYC), summing to 4.7 min.", "UppASD, classical Heisenberg Monte Carlo temperature scan with the model's ground state and spin waves (2 spins and 42 couplings per cell, supercells of some thousands of spins): 29 s on 16 vCPUs (AMD EPYC).", "Together these used 26 vCPU-minutes."]}}